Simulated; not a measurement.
{"formula": "LaGdNi4In2", "space_group": "Pmm2", "property": "electric field gradients and quadrupole couplings", "method": {"name": "r²SCAN", "program": "our DFT code", "known_error": "In our tests on 74 crystals, none a known magnet or with a U, 83 quadrupole couplings lay typically 10% from the measured ones, but small ones can be far off, and in four salts with nearly degenerate d orbitals Fe's Mössbauer splittings were mostly 1.6 to 3 times too large."}, "notes": ["The gradients are for atoms at rest. Vzz is the tensor's principal value of largest size. A coupling is the size of eQVzz/h, for the isotope's tabulated quadrupole moment Q (Stone, IAEA, INDC(NDS)-0833, 2021). A site's number counts its element's sites in the structure's order.", "Spin–orbit coupling is left out, which can move the gradients at and beside Gd and In. In our tests it moved some heavy elements' by next to nothing, and Bi's in Bi₂Se₃ by over half.", "The gradient at Gd is less sure than the known error says: in our tests on three metals, Gd's was 0.4 to 1.6 times the measured one.", "The gradients are those of the magnetic state, whose order, uneven filling of the orbitals or slight distortion can give a site a gradient or an asymmetry that the structure's symmetry forbids. Where it makes a site's atoms differ, the largest is given. An NQR line leaves out the hyperfine field of that order, which would split it.", "The remaining notes are on the crystal's structure and ground state.", "r²SCAN can choose the wrong magnetic order in a metal."], "caution": "Some of these results are doubtful; see the notes after them.", "values": {"sites": {"La": {"Vzz_1e21_V_per_m2": -3.81, "asymmetry": 0.04, "isotope": "139La", "quadrupole_coupling_size_MHz": 19.0, "highest_NQR_line_MHz": 4.06}, "Gd": {"Vzz_1e21_V_per_m2": 5.54, "asymmetry": 0.19, "isotope": "155Gd", "quadrupole_coupling_size_MHz": 170, "highest_NQR_line_MHz": 85.5}, "Ni1": {"Vzz_1e21_V_per_m2": 3.27, "asymmetry": 0.67, "isotope": "61Ni", "quadrupole_coupling_size_MHz": 12.8, "highest_NQR_line_MHz": 6.86}, "Ni2": {"Vzz_1e21_V_per_m2": -2.26, "asymmetry": 0.38, "isotope": "61Ni", "quadrupole_coupling_size_MHz": 8.87, "highest_NQR_line_MHz": 4.54}, "Ni3": {"Vzz_1e21_V_per_m2": 2.06, "asymmetry": 0.54, "isotope": "61Ni", "quadrupole_coupling_size_MHz": 8.08, "highest_NQR_line_MHz": 4.23}, "In1": {"Vzz_1e21_V_per_m2": 5.81, "asymmetry": 0.14, "Vzz_axis": "along b", "isotope": "115In", "quadrupole_coupling_size_MHz": 109, "highest_NQR_line_MHz": 18.1}, "In2": {"Vzz_1e21_V_per_m2": 7.08, "asymmetry": 0.22, "Vzz_axis": "along b", "isotope": "115In", "quadrupole_coupling_size_MHz": 132, "highest_NQR_line_MHz": 21.9}}}, "structure": {"cell": {"a": 4.048, "b": 5.19, "c": 7.079}, "sites": [["La", "1a", 0, 0, 0], ["Gd", "1b", 0, 0.5, 0.4642], ["Ni", "1a", 0, 0, 0.6228], ["Ni", "1b", 0, 0.5, 0.8432], ["Ni", "2h", 0.5, 0.2581, 0.7267], ["In", "1c", 0.5, 0, 0.3928], ["In", "1d", 0.5, 0.5, 0.0827]], "relaxed_in": "r²SCAN", "starting_structure": "a calculated one from the Open Quantum Materials Database"}, "ground_state": {"method": "r²SCAN", "program": "our DFT code", "energy_above_hull_meV_per_atom": 13, "magnetic_order": "ferromagnetic", "kind_of_order_is_decided_in_this_method": false}, "notes_on_the_results": {"notes": ["By Löwdin's projections, In1's p orbital along the axis of Vzz holds 0.78 electrons, and the two across it 0.81 each on average; In2's p orbital along the axis of Vzz holds 0.72 electrons, and the two across it 0.82 each on average. These counts move charge from anions to cations, so they compare only between sites with like neighbours, and to about 0.03 electron. In our tests an imbalance of under 0.2 electron followed the gradient poorly.", "The gradient at Ni1, Ni2 and Ni3 is less sure than the known error says. In our repeats of gradients over 0.3 × 10²¹ V/m² that passed our other checks, our DFT code's and VASP's sizes differed by over a quarter at 17 of 48 sites of Ni and 12 of 44 of Ir, against 4% of all others.", "At La, Gd, Ni1, Ni2 and Ni3, a coarser mesh of k-points may change the gradient by up to a quarter, or by 0.04 × 10²¹ V/m² where it is small.", "The remaining notes are on the crystal's structure and ground state.", "The magnetic order is undecided, since the lowest states are too close to rank with confidence."]}, "run_times": {"this_property": ["Our DFT code, r²SCAN single point with electric field gradients, 2 runs (8 atoms, spin-polarised): 73 s (1,296 k-points) and 2.1 min (2,464 k-points) on 16 vCPUs (AMD EPYC).", "Our DFT code, r²SCAN single point (8 atoms, 576 k-points, spin-polarised): 46 s on 16 vCPUs (AMD EPYC).", "Together these used 66 vCPU-minutes."]}}